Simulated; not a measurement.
{"formula": "Bi4In2S9", "space_group": "P-3c1", "property": "point defect", "of": {"defect": "Mg on In's site"}, "method": {"name": "HSE06 supercell at one k-point, with the atoms held where r²SCAN+rVV10 left them after a search in PBEsol, and corrected for its size", "program": "VASP 6.6.1, with our DFT code for the band gap and the permittivities, and pydefect 0.10.1 for the correction"}, "notes": ["Charges from +1 to −1 were calculated, in a supercell of 90 atoms whose images lie 11.9 Å apart. There, at one mean-value k-point, away from Γ, VASP relaxed ten defect structures with PBEsol, and then, with r²SCAN+rVV10, the best at each charge that the defect held. A relaxation stops, often at its first step in the second functional, once it is predicted to gain under 4 meV more in the first or 8 meV in the second, and that gain is counted. One that runs out of steps may have up to 50 meV left. The size correction (after Kumagai and Oba) uses a static permittivity of 36 to 42 by axis.", "Only the nearest neighbours are listed, so longer bonds may be left out.", "A shallow level's depth isn't the hybrid's own, since the model takes its mass and permittivity from the study in r²SCAN.", "The remaining notes are on the crystal's structure and ground state.", "The ground state's band edges weren't searched for again with spin–orbit coupling, so its gap with that may be too wide. The ground state's two gaps alone don't show whether spin–orbit coupling has inverted the bands.", "Without spin–orbit coupling, the gap in r²SCAN+rVV10 of a compound of Pb, Bi or Po can be far wider than the real one, as it is in PbTe and Bi₂Te₃.", "With spin–orbit coupling a gap in r²SCAN+rVV10 is usually too narrow, unless the bands are inverted, so it needn't be nearer the real one than the gap without."], "caution": "Some of these results are doubtful; see the notes after them.", "values": {"host_band_gap_eV": 1.26, "stable_charges": [0, -1], "transition_levels": [{"charges": "0/-1", "above_valence_band_eV": 0.0, "below_conduction_band_eV": 1.26, "kind": "shallow acceptor"}]}, "structure": {"cell": {"a": 6.896, "c": 18.559}, "sites": [["Bi", "4d", "1/3", "2/3", 0.02], ["Bi", "4d", "1/3", "2/3", 0.3137], ["In", "4c", 0, 0, 0.1509], ["S", "6f", 0.2833, 0, 0.25], ["S", "12g", 0.0316, 0.348, 0.9142]], "relaxed_in": "r²SCAN+rVV10", "starting_structure": "a calculated one from the Alexandria database"}, "ground_state": {"method": "r²SCAN+rVV10", "program": "our DFT code", "energy_above_hull_meV_per_atom": 69, "magnetic_order": "none"}, "notes_on_the_results": {"notes": ["VASP then ran HSE06 on three of the defect's structures and on the perfect cell, with the atoms held. Those are the states that were stable in r²SCAN or might become so, and the hybrid hasn't tested any other charge. The valence-band top is the perfect cell's highest level, moved by r²SCAN's step from its k-point to the true top, and the gap of 1.3 eV is HSE06's by our DFT code. These values leave out spin–orbit coupling, which narrows the ground state's gap by 0.34 eV.", "As the Fermi level rises through the gap, the defect's charge goes from 0 to −1. (0/−1) is shallow: no deeper state of its hole was found, and a hydrogen-like model with a calculated band mass of 0.68 free-electron masses binds it by under 0.01 eV. No positive state was found to be stable in the gap (though the crossing (+1/−1) lies only 0.07 eV inside the valence band).", "Counting from the valence-band top, the study from r²SCAN+rVV10's energies, in the same gap, has (0/−1) shallow, under 0.01 eV from the valence-band top by a hydrogen-like model.", "At a charge of −1, it has 6 S at 2.57 to 2.66 Å, where In had 6 S at 2.60 to 2.68 Å.", "In HSE06 some of the charge is in a band at a charge of 0, so that state is left out.", "These further numbers aren't settled. A state at a charge of 0 isn't counted, since some of the charge is in a band. If it is counted, then by HSE06's own states, at +1, 0 and −1, (0/−1) lies 0.07 eV inside the valence band. The energy of so spread a hole depends on the cell. At its one k-point, the perfect crystal's highest filled level lies 0.23 eV below the valence-band top, and the hole gains up to 0.06 eV by exchange with itself."], "on_the_method": {"known_error": "Only two deep acceptors' levels were checked, which were 0.06 and 0.13 eV deeper than measured."}}, "run_times": {"this_property": ["Our DFT code, r²SCAN single point (30 atoms, 36 k-points): 43 s on 4 vCPUs (Intel Xeon Platinum 8259CL).", "Our DFT code, r²SCAN single point (30 atoms, 72 k-points): 13 s on 16 vCPUs (AMD EPYC).", "Our DFT code, r²SCAN single point with band energies, 2 runs (30 atoms, 36 k-points): 11 s (bands at 4 k-points) and 26 s (bands at 48 k-points) on 16 vCPUs (AMD EPYC).", "Our DFT code, HSE06 single point (30 atoms, 36 k-points): 3.1 min on 32 vCPUs (AMD EPYC).", "Our DFT code, r²SCAN single point with band energies (30 atoms, 36 k-points, bands at 4 k-points): 18 s on 4 vCPUs (AMD EPYC 9R45).", "Our DFT code, r²SCAN DFPT Γ-point phonons, permittivity and Born charges with their ground state (30 atoms, 36 k-points, further k-points of its own for the field's response): 11 s on one H100 GPU.", "pydefect, finite-size charge corrections, 14 runs: 2 to 3 s each on 4 vCPUs, summing to 34 s.", "Its runs, timed or not, include those on the perfect crystal, and the semilocal search for the defect's structures."]}}